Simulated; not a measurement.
{"material": "amorphous Al₅₁Zr₂₈Sr₂₁ oxide", "family": "amorphous high-κ oxides", "design": {"base": "Al", "second": "Zr", "second_percent": 28, "third": "Sr", "third_percent": 21, "fourth": null, "fourth_percent": 0, "nitrogen": 0}, "nominal_atomic_percent": {"Al": 20.12, "O": 60.55, "Sr": 8.28, "Zr": 11.05}, "method": "One cell of this glass, which learned potentials quenched from the melt and DFT then relaxed. One cell's values scatter about the glass's. Springs kept the hot anions from pairing. So fast a quench leaves more disorder than a real glass has, and the composition may really crystallise or unmix. VASP then calculated the cells in r²SCAN+rVV10 at one k-point, without spin. A cell counts as relaxed if no force is over 0.15 eV/Å. A learned potential proposes how the ions follow a strain or a field, and directions in which it slides are pinned. That can leave one cell's modulus a fifth too high. The moduli are Voigt's averages, an upper bound. Neighbours are counted within 1.32 times the cation's usual distance to its three nearest anions, and their means are over the cations. The mean bond length averages each kind of bond's median. The formation energy is from the elements' crystals and molecules, whose runs had their own cutoff and k-meshes, with no correction. The electrons' responses are plain r²SCAN's. The spectrum is of independent electrons on a finer mesh, with the empty bands raised by HSE06's shift. Tauc's line is fitted where α is 30,000 to 200,000 per cm, and no gap is given where it ends well below the cells' lowest transitions. The index is at 633 nm, from ε∞ in a finite field, with that spectrum's dispersion.", "check_against_measurements": {"summary": "Against measurements on dense films and bulk glasses of oxides and oxynitrides, this method's mean error, and its root-mean-square error in a change, were: density 1% low and 5% (45 cases); Young's modulus 18% low and 21% (29 cases); index 1% high and 3% (34 cases); dielectric constant κ 3% low and 37% (76 cases); Tauc gap 13% low and 23% (31 cases, and 1 with no value). Over amorphous materials of all sorts, they were 1% high and 2% for 50 bond lengths, and 1% high and 13% for 53 coordination numbers. No formation energy or thermal conductivity was compared.", "properties": {"density": {"bar": "met", "least_change_taken_as_resolved": "12%"}, "Young's modulus": {"bar": "missed, with an error in a change of 21% (23% among films), against a bar of 11% and 64% for predicting no change", "least_change_taken_as_resolved": "26%"}, "refractive index": {"bar": "missed, with an error in a change of 4.1% among films, against a bar of 3.5% and 19% for predicting no change", "least_change_taken_as_resolved": "7%"}, "dielectric constant κ": {"bar": "missed, with an error in a change of 37% (45% among films), against a bar of 15% and 90% for predicting no change", "least_change_taken_as_resolved": "57%"}, "Tauc gap": {"bar": "missed, with an error in a change of 23%, against a bar of 9% and 39% for predicting no change", "least_change_taken_as_resolved": "26%"}, "mean bond length": {"bar": "missed, with an error in a change of 2.7% among films, against a bar of 2% and 22% for predicting no change", "least_change_taken_as_resolved": "4%"}, "mean coordination number": {"bar": "missed, with an error in a change of 13% (15% among films), against a bar of 10% and 69% for predicting no change", "least_change_taken_as_resolved": "17%"}}}, "atoms_in_the_cell": {"Al": 20, "O": 60, "Sr": 8, "Zr": 11}, "density_g_per_cm3": 4.143, "youngs_modulus_gpa": 123.857, "mean_coordination": 5.513, "mean_bond_length_angstrom": 2.108, "formation_energy_ev_per_atom": -3.373, "static_dielectric_constant": 13.121, "refractive_index": 1.835, "tauc_gap_ev": 5.445, "bulk_modulus_gpa": 92.188, "shear_modulus_gpa": 48.53, "electronic_dielectric_constant": 3.284, "hse06_gap_between_levels_at_gamma_ev": 4.733, "failures": [], "structure_from_the_learned_potential": {"cubic_cell_side_angstrom": 10.872, "positions_angstrom": {"Al": [[0.942, 0.14, 5.035], [6.99, 3.347, 3.449], [8.086, 2.098, 1.189], [6.877, 10.493, 0.073], [5.417, 4.959, 8.95], [7.369, 2.586, 9.276], [4.83, 5.466, 3.351], [2.55, 1.222, 2.718], [3.992, 10.272, 6.464], [2.546, 3.397, 8.863], [6.428, 8.404, 2.627], [9.665, 10.271, 6.628], [4.427, 6.815, 0.552], [1.142, 2.45, 10.742], [10.327, 1.887, 8.728], [3.931, 9.938, 0.726], [6.907, 9.389, 5.425], [10.565, 6.988, 6.907], [6.814, 10.483, 7.966], [1.602, 8.763, 6.377]], "O": [[5.215, 0.163, 0.36], [6.628, 7.587, 6.031], [10.727, 8.783, 10.329], [10.48, 3.377, 0.485], [2.621, 3.386, 7.132], [6.922, 3.227, 0.046], [4.815, 8.408, 1.241], [3.972, 0.579, 5.192], [6.962, 1.652, 2.518], [3.981, 5.353, 4.912], [8.519, 5.713, 10.364], [2.862, 6.821, 10.668], [1.658, 10.67, 6.652], [1.342, 1.445, 3.98], [4.088, 1.979, 2.787], [1.02, 6.939, 5.71], [9.51, 1.181, 2.099], [5.703, 9.93, 6.668], [9.894, 0.948, 7.376], [0.322, 0.924, 9.891], [3.894, 0.203, 8.024], [5.103, 6.292, 7.838], [1.46, 7.292, 2.45], [10.604, 8.77, 6.809], [7.923, 1.032, 10.643], [0.648, 3.276, 8.896], [1.993, 8.625, 8.127], [10.048, 10.753, 4.949], [2.593, 9.703, 10.449], [6.846, 1.346, 8.098], [7.146, 6.873, 1.857], [7.833, 8.597, 4.016], [3.491, 8.546, 5.993], [10.153, 9.24, 2.686], [5.842, 4.326, 2.473], [10.138, 3.209, 4.589], [2.623, 1.779, 9.761], [6.175, 2.51, 4.847], [9.016, 6.392, 6.436], [0.262, 6.142, 0.207], [5.554, 9.644, 3.684], [8.421, 3.684, 2.171], [2.927, 10.456, 2.118], [0.128, 6.288, 8.464], [6.917, 9.529, 9.453], [3.813, 5.885, 1.972], [5.563, 7.019, 3.822], [4.234, 3.774, 9.19], [7.457, 4.661, 4.593], [9.05, 3.078, 8.932], [7.405, 0.165, 4.767], [8.077, 9.642, 6.952], [6.715, 4.006, 8.275], [1.22, 4.343, 2.824], [7.472, 9.646, 1.584], [9.624, 6.512, 3.519], [2.145, 4.037, 10.762], [1.422, 9.34, 4.588], [1.446, 1.833, 1.493], [5.639, 5.838, 10.549]], "Sr": [[3.411, 8.504, 3.418], [4.798, 2.46, 6.943], [8.312, 2.841, 6.263], [4.531, 2.565, 0.473], [7.483, 7.347, 8.314], [0.522, 10.449, 1.019], [1.575, 4.29, 5.306], [9.282, 7.685, 0.997]], "Zr": [[0.213, 7.812, 3.796], [7.989, 6.513, 4.679], [1.265, 7.658, 9.705], [4.747, 6.897, 6.016], [10.631, 2.899, 2.775], [10.241, 4.723, 9.858], [2.154, 10.837, 8.823], [8.645, 10.568, 3.262], [5.45, 0.874, 3.853], [7.223, 5.088, 0.954], [1.836, 5.467, 1.309]]}}, "structure_relaxed_by_dft": {"cubic_cell_side_angstrom": 10.869, "positions_angstrom": {"Al": [[0.942, 0.139, 5.04], [6.979, 3.342, 3.441], [8.082, 2.099, 1.189], [6.873, 10.49, 0.072], [5.418, 4.955, 8.953], [7.367, 2.591, 9.27], [4.831, 5.459, 3.352], [2.556, 1.224, 2.727], [3.984, 10.27, 6.463], [2.549, 3.407, 8.876], [6.424, 8.399, 2.625], [9.654, 10.263, 6.629], [4.436, 6.815, 0.553], [1.141, 2.446, 10.739], [10.316, 1.884, 8.727], [3.929, 9.932, 0.72], [6.883, 9.386, 5.406], [10.562, 6.979, 6.904], [6.812, 10.478, 7.959], [1.602, 8.753, 6.372]], "O": [[5.21, 0.161, 0.353], [6.626, 7.592, 6.033], [10.722, 8.802, 10.333], [10.486, 3.38, 0.495], [2.625, 3.404, 7.14], [6.918, 3.23, 0.038], [4.819, 8.41, 1.251], [3.96, 0.581, 5.188], [6.931, 1.668, 2.498], [3.966, 5.36, 4.906], [8.53, 5.703, 10.367], [2.872, 6.823, 10.667], [1.656, 10.664, 6.654], [1.325, 1.434, 3.966], [4.088, 1.991, 2.798], [1.025, 6.941, 5.706], [9.505, 1.179, 2.099], [5.697, 9.944, 6.664], [9.894, 0.945, 7.37], [0.319, 0.924, 9.894], [3.883, 0.21, 8.023], [5.101, 6.281, 7.838], [1.458, 7.287, 2.451], [10.593, 8.759, 6.801], [7.922, 1.031, 10.641], [0.643, 3.262, 8.885], [1.98, 8.62, 8.122], [10.044, 10.738, 4.949], [2.586, 9.684, 10.45], [6.844, 1.347, 8.099], [7.136, 6.876, 1.844], [7.843, 8.59, 4.007], [3.488, 8.546, 5.995], [10.151, 9.23, 2.679], [5.835, 4.321, 2.462], [10.137, 3.217, 4.59], [2.619, 1.779, 9.761], [6.183, 2.5, 4.848], [9.015, 6.376, 6.429], [0.269, 6.157, 0.211], [5.561, 9.618, 3.725], [8.42, 3.676, 2.172], [2.942, 10.456, 2.123], [0.134, 6.29, 8.463], [6.906, 9.525, 9.449], [3.819, 5.89, 1.972], [5.574, 7.007, 3.823], [4.246, 3.757, 9.199], [7.436, 4.664, 4.578], [9.047, 3.082, 8.934], [7.399, 0.163, 4.752], [8.065, 9.639, 6.941], [6.718, 4.01, 8.263], [1.239, 4.331, 2.823], [7.46, 9.647, 1.587], [9.61, 6.506, 3.503], [2.13, 4.051, 10.732], [1.42, 9.337, 4.583], [1.463, 1.835, 1.492], [5.642, 5.836, 10.545]], "Sr": [[3.41, 8.493, 3.422], [4.792, 2.462, 6.942], [8.322, 2.855, 6.259], [4.534, 2.561, 0.489], [7.483, 7.332, 8.318], [0.533, 10.451, 1.032], [1.582, 4.307, 5.311], [9.269, 7.694, 0.984]], "Zr": [[0.204, 7.8, 3.799], [7.976, 6.513, 4.674], [1.273, 7.67, 9.719], [4.747, 6.893, 6.015], [10.636, 2.898, 2.768], [10.265, 4.729, 9.848], [2.142, 10.833, 8.818], [8.661, 10.553, 3.268], [5.449, 0.868, 3.856], [7.229, 5.084, 0.957], [1.843, 5.47, 1.312]]}}, "run_times": ["melt and quench on the learned potential PET-MAD-S 1.6 (with VASP's single points, to correct its pressure), 6 runs (99 to 101 atoms): 2,652 to 3,058 s each on 4 vCPUs (Intel Xeon).", "r²SCAN+rVV10 relaxation in VASP, 6 runs (99 to 101 atoms): 243 to 1,036 s each on 16 vCPUs (AMD EPYC, Intel Xeon).", "r²SCAN response to a field in VASP, 4 runs (99 to 101 atoms): 1,527 to 1,927 s each on 16 vCPUs (AMD EPYC, Intel Xeon).", "r²SCAN+rVV10 force constants in VASP, 4 runs (99 to 101 atoms): 309 to 661 s each on 16 vCPUs (AMD EPYC, Intel Xeon).", "r²SCAN+rVV10 elastic constants in VASP, 6 runs (99 to 101 atoms): 502 to 1,426 s each on 16 vCPUs (AMD EPYC, Intel Xeon).", "HSE06 levels in VASP, 4 runs (99 to 101 atoms): 171 to 237 s each on 16 vCPUs (AMD EPYC, Intel Xeon).", "r²SCAN optical spectrum in VASP, 4 runs (99 to 101 atoms): 476 to 729 s each on 16 vCPUs (AMD EPYC, Intel Xeon)."]}